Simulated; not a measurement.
{"formula": "CsBi(SO4)2", "space_group": "R-3", "property": "effective masses", "method": {"name": "r²SCAN without spin–orbit coupling or phonons, as the bare bands' conductivity masses, averaged over each edge's carriers at 300 K", "program": "The DFT code and BoltzTraP2 26.3.1"}, "notes": ["A carrier's mass is the harmonic mean over directions.", "The distance to the next band is the least at one k-point, among the states within 0.1 eV of the edge.", "Spin–orbit coupling on its heavy atoms can change the masses markedly.", "Coordinates of k are in the reciprocal axes of the conventional cell.", "The remaining notes are on the crystal's structure and ground state.", "With spin–orbit coupling a gap in r²SCAN is usually too narrow, so it needn't be nearer the real one than the gap without."], "caution": "Some of these results are doubtful; see the notes after them.", "structure": {"cell": {"a": 5.167, "c": 26.391}, "sites": [["Cs", "3a", 0, 0, 0], ["Bi", "3b", 0, 0, 0.5], ["S", "6c", 0, 0, 0.2393], ["O", "6c", 0, 0, 0.2942], ["O", "18f", 0, 0.2713, 0.2196]], "relaxed_in": "r²SCAN", "starting_structure": "a calculated one from the Alexandria database"}, "values": {"electron_mass_mₑ": 1.2, "electron_masses_by_direction_mₑ": {"in the ab plane": 0.98, "along c": 2.0}, "electron_density_of_states_mass_mₑ": 1.1, "effective_density_of_conduction_states_at_300_K_per_cm3": 2.9e+19, "conduction_bottom_at": "zone-boundary point k = (0, 0, 1.5)", "distance_to_the_next_conduction_band_eV": 0.18, "hole_mass_mₑ": 10, "hole_masses_by_direction_mₑ": {"in the ab plane": 9.7, "along c": 12}, "hole_density_of_states_mass_mₑ": 16, "effective_density_of_valence_states_at_300_K_per_cm3": 1.6e+21, "valence_top_at": "near k = (0.03, 0.26, 0.31)", "distance_to_the_next_valence_band_eV": 0.32}, "ground_state": {"method": "r²SCAN", "program": "dft", "energy_above_hull_meV_per_atom": 23, "magnetic_order": "none"}, "notes_on_the_results": {"notes": ["The remaining notes are on the crystal's structure and ground state.", "The crystal lies 23 meV per atom above another structure of this formula, one built by analogy with a form of TlBiS₂O₈, in space group C2/c.", "Without spin–orbit coupling, a wide gap in r²SCAN of an oxide of Bi is typically within about 10% of the measured edge of absorption."], "on_the_method": {"known_error": "We have no test on bands as narrow as its holes', whose masses depend strongly on the functional, and whose real carriers often hop as small polarons."}}, "run_times": {"this_property": ["r²SCAN single point with band energies, 2 runs (12 atoms, 49 k-points): 5 s (bands at 1 k-point) and 13 s (bands at 46 k-points) on 4 vCPUs (AMD EPYC).", "r²SCAN single point with band energies, 4 runs (12 atoms, 49 k-points): from 7 s (bands at 147 k-points) to 16 s (bands at 320 k-points) on 16 vCPUs (AMD EPYC), summing to 47 s.", "BoltzTraP2, band interpolation and Boltzmann transport (12 atoms, 6 bands, 434 irreducible k-points): 11 s on 4 vCPUs (Intel Xeon).", "Together these used 14 vCPU-minutes."]}}